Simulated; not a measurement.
{"property": "formation energy and charge levels of a defect in a 2D semiconductor or insulator", "host": "monolayer MoS₂ (2H) under 4% biaxial tension", "formula": "MoS2", "defect": "an adatom of Ni", "symbol": "Ni_ad", "series": ["Adatoms on monolayer MoS₂ under 4% biaxial tension, with what is put in changing", "Ni_ad in monolayer MoS₂, with the biaxial strain changing"], "method": "Plane-wave PAW DFT in our DFT code, on a free-standing monolayer that repeats only in its plane, with no symmetry and no vibrations. r²SCAN+rVV10 made 103 rough relaxations in a cell of 48 sites at one k-point, from different sites, remade bonds, random moves and net spins, and from the lowest neutral shapes among 120 relaxations in the learned potential PET-MAD and in another. r²SCAN+rVV10 relaxed the lowest few at each charge in the main cell of 108 sites at Γ, and HSE06, which has no dispersion here, relaxed the lowest few of those, and each charge's shape at the next. r²SCAN+rVV10 also tried HSE06's lowest. rev-vdW-DF2 relaxed only r²SCAN+rVV10's lowest, or failing that HSE06's. Each of these three functionals has its own lattice, which is strained and held. Forces were brought under 0.025 eV/Å. The charges from −2 to +2 were tried. The screened hybrid is a single point on HSE06's structure. It is r²SCAN with a share of exact exchange that follows the sheet's calculated screening, from 5% at short range to 100% at long range. Spin–orbit coupling is only in the values that name it, which are single points with any moment along the normal. Each listed charge's lowest state in the main cell was tested by our DFT code's search for lower electronic states. A charged cell is corrected to a lone defect by our own form of the dielectric-slab correction (after Komsa and others, Phys. Rev. X 4, 031044), with r²SCAN+rVV10's static polarisabilities and the far atoms' potentials.", "lab_check_and_known_error": "This kind missed its lab check for levels, sites and ionisation energies, and passed it for the type of doping. The levels were measured by tunnelling in Mo and W dichalcogenides on substrates, while these sheets are free, and are themselves uncertain by 0.1 to 0.35 eV. With spin–orbit shifts added, HSE06's one-electron levels missed 21 measured depths by 0.30 eV on average (14% of the gap, against a mark of 10%), mostly by being shallower, and ordered 87% of clearly different pairs rightly. Its charge transition levels missed 12 by 0.29 eV (15%), the screened hybrid's by 0.27 (14%), and both ordered only 55% rightly. HSE06 had the measured type of doping in 24 of 26 cases, and the site, shape or spin in 10 of 14, some of them measured on thicker crystals, and two hosts' ionisation energies missed by 3% on average. Before doubtful measurements were set aside those were 25 of 29, 10 of 15 and, for three hosts, 6%. No formation energy was checked against a measurement. In r²SCAN+rVV10, and mostly in Mo and W dichalcogenides, a cell about twice as large moved formation energies and levels by 0.02 eV on average (under 1% of the mean energy or gap), though a shallow carrier's can move by 0.2. In that functional VASP repeated 49 formation energies to 0.02 eV on average (0.7% of their mean size), and 99 levels to under 0.01 eV (0.3% of the gap). In 59 cases from across this kind, a search with three times the starts found an HSE06 state that was over 0.1 eV lower (4% of a typical gap) at 10 of 195 charges, by up to 0.85 eV, though at none in a Mo or W dichalcogenide.", "definitions": "A defect counts as named while its guests stay near their sites and no other atom leaves its own by most of a bond. Other defects of the same atoms, such as swaps, weren't searched in full. Charge transition levels are thermodynamic, between the lowest shapes and spins found at each charge, and include the weakly screened energy of charging a sheet in vacuum. Of the band gaps, only the screened hybrid's and G₀W₀'s have that energy too, so a level just beyond another method's edge (a negative depth) can be inside a free sheet's gap. The screened hybrid's depths can be a few tenths of an eV too large, as its gap is mostly wider than G₀W₀'s and lacks spin–orbit coupling. A substrate or a dielectric would narrow the gap, and make donors and acceptors shallower. A carrier spreads over the cell if its mean weight on the outer half of the atoms is over 60% of that on all. A charge that is only such a carrier isn't counted, and a method that doesn't hold a charge has no value for its levels. A defect that is positive at mid-gap acts as a donor, and one that is negative as an acceptor, while a neutral one may still be a deep trap. There two charges are given where a level lies within 0.1 eV, and a neutral defect's spread carrier counts as given up. The screening length is 2π times the in-plane polarisability. One-electron levels are Kohn–Sham eigenvalues above that method's valence band, aligned by the far atoms with no charge correction. They're among the ten bands on either side of the last filled one, less those that spread over the cell. Without spin or spin–orbit coupling each holds two electrons. HSE06's solid reservoirs have r²SCAN+rVV10's cells, which are scaled to its own minimum unless they hold layers, chains or molecules. In a limit that is rich in one of the host's elements, the monolayer sets the other's, and no further compound is considered. A method in which the monolayer is unstable against its elements has no such limits. Heights count from the bent sheet, and nearest atoms are in Å from the defect's middle, with z along the normal. Moments are Hirshfeld's. A small v is a vacancy.", "notes": ["The functionals differ over magnetic metals, and HSE06 suits them least, so formation energies from metallic Ni are less sure, though the levels don't rest on that. In HSE06, r²SCAN+rVV10 and rev-vdW-DF2 that metal has 0.9, 0.7 and 0.6 μB, and a cohesion of 3.4, 4.8 and 4.9 eV an atom.", "At the charge +2, HSE06 didn't hold a further hole at the defect.", "In r²SCAN+rVV10 the level to the charge -1 lies well inside the conduction band, and isn't listed.", "At the charge -2, r²SCAN+rVV10 didn't hold a further electron at the defect."], "host_values": {"lattice_constants_Å": {"HSE06": [3.276], "r²SCAN+rVV10": [3.299], "rev-vdW-DF2": [3.297]}, "bonds_in_HSE06_Å": {"Mo–S": [2.42]}, "band_gap_eV": {"HSE06": 1.29, "screened hybrid": 1.76, "r²SCAN+rVV10": 0.88, "rev-vdW-DF2": 0.9, "r²SCAN+rVV10 with spin–orbit coupling": 0.88}, "valence_band_from_the_vacuum_eV": {"HSE06": -6.16, "screened hybrid": -6.36, "r²SCAN+rVV10": -5.9, "rev-vdW-DF2": -5.94, "r²SCAN+rVV10 with spin–orbit coupling": -5.9}, "static_screening_length_in_r²SCAN+rVV10_Å": 46.4, "formation_energy_eV_per_formula_unit": {"HSE06": -2.77, "r²SCAN+rVV10": -2.63, "rev-vdW-DF2": -2.54}}, "formation_energy_when_neutral_eV": {"from fcc Ni": {"HSE06": 1.33, "r²SCAN+rVV10": 1.41, "rev-vdW-DF2": 1.29}}, "energy_released_as_the_free_neutral_atom_joins_the_sheet_eV": {"HSE06": 2.04, "r²SCAN+rVV10": 3.44, "rev-vdW-DF2": 3.58}, "charge_with_the_Fermi_level_at_mid_gap": {"HSE06": "+1 or 0", "screened hybrid": "0", "r²SCAN+rVV10": "0", "rev-vdW-DF2": "0"}, "charges_stable_within_the_gap": {"HSE06": [1, 0], "screened hybrid": [1, 0]}, "charge_transition_levels": [{"transition": "(+1/0)", "from_the_vacuum_eV": {"HSE06": -5.49, "screened hybrid": -6.06, "r²SCAN+rVV10": -6.12, "rev-vdW-DF2": -6.19, "r²SCAN+rVV10 with spin–orbit coupling": -6.12}, "above_the_valence_band_eV": {"HSE06": 0.66, "screened hybrid": 0.3, "r²SCAN+rVV10": -0.22, "rev-vdW-DF2": -0.25, "r²SCAN+rVV10 with spin–orbit coupling": -0.22}, "below_the_conduction_band_eV": {"HSE06": 0.63, "screened hybrid": 1.46, "r²SCAN+rVV10": 1.1, "rev-vdW-DF2": 1.15, "r²SCAN+rVV10 with spin–orbit coupling": 1.09}}], "agreement_of_the_methods": "HSE06, r²SCAN+rVV10 and rev-vdW-DF2 agree on the sign of the formation energy from the elements, and span 0.12 eV, or 9% of the largest. HSE06, screened hybrid, r²SCAN+rVV10 and rev-vdW-DF2 agree on its charge at mid-gap, though a level lies close to there. From the vacuum, the 4 functionals' (+1/0) levels span 0.70 eV, or 54% of HSE06's gap.", "states": [{"charge": 1, "method": "HSE06", "net_spin_μB": 1, "structure": "One Ni lies 1.19 Å beyond the sheet's outer plane of atoms, in line with a site of Mo along the normal, with 3 S at 2.26 (×2) and 2.29 Å and 1 Mo at 2.71 Å.", "largest_moments_μB": ["Ni 0.96"], "Bader_charges_e": ["Ni +0.64"], "one_electron_levels_in_the_gap_eV": {"HSE06": [], "r²SCAN+rVV10 with spin–orbit coupling": ["0.17: empty"]}, "charge_correction_eV": 0.79, "nearest_atoms": ["Ni 0.00 0.00 2.73", "S 0.05 1.93 1.55", "S -1.64 -1.01 1.55", "S 1.70 -0.98 1.55", "Mo 0.03 -0.02 0.02"], "next_states_found": [{"higher_by_eV": {"HSE06": 0.31}, "net_spin_μB": 1, "structure": "One Ni lies 1.31 Å beyond the sheet's outer plane of atoms, in a hollow, with 3 S at 2.29 (×2) and 2.33 Å."}]}, {"charge": 0, "method": "HSE06", "net_spin_μB": 0, "structure": "One Ni lies 0.94 Å beyond the sheet's outer plane of atoms, in line with a site of Mo along the normal, with 3 S at 2.13 Å and 1 Mo at 2.48 Å.", "Bader_charges_e": ["Ni +0.33"], "one_electron_levels_in_the_gap_eV": {"HSE06": ["0.11: filled, 51% on Mo, 33% on S, 15% on Ni"], "r²SCAN+rVV10 with spin–orbit coupling": ["0.08 (×2): filled"]}, "nearest_atoms": ["Ni 0.00 0.00 2.47", "S 0.00 1.93 1.56", "S -1.67 -0.97 1.56", "S 1.67 -0.97 1.56", "Mo 0.00 0.00 -0.01"], "next_states_found": [{"higher_by_eV": {"HSE06": 0.15}, "net_spin_μB": 0, "structure": "One Ni lies 0.52 Å beyond the sheet's outer plane of atoms, in a hollow, with 3 S at 2.08 Å and 3 Mo at 2.77 Å."}, {"higher_by_eV": {"HSE06": 0.16}, "net_spin_μB": 2, "structure": "One Ni lies 1.18 Å beyond the sheet's outer plane of atoms, in line with a site of Mo along the normal, with 3 S at 2.25 (×2) and 2.28 Å and 1 Mo at 2.70 Å."}]}], "lowest_neutral_shapes_of_the_search": [{"method": "r²SCAN+rVV10, roughly, in the small cell", "above_the_lowest_eV": 0.0, "net_spin_μB": 0, "structure": "One Ni lies 0.92 Å beyond the sheet's outer plane of atoms, in line with a site of Mo along the normal, with 3 S at 2.13 Å and 1 Mo at 2.48 Å."}, {"method": "r²SCAN+rVV10, roughly, in the small cell", "above_the_lowest_eV": 0.08, "net_spin_μB": 0, "structure": "One Ni lies 0.46 Å beyond the sheet's outer plane of atoms, in a hollow, with 3 S at 2.07 Å and 3 Mo at 2.76 Å."}, {"method": "r²SCAN+rVV10, roughly, in the small cell", "above_the_lowest_eV": 1.95, "net_spin_μB": 0, "structure": "One Ni lies 1.92 Å beyond the sheet's outer plane of atoms, in line with a site of S along the normal, with 1 S at 1.93 Å."}], "run_times": ["r²SCAN+rVV10 single point in our DFT code (48 atoms): 20 s on 4 vCPUs (AMD EPYC).", "r²SCAN+rVV10 rough relaxations of the search, up to eight in turn, in our DFT code, 18 runs (49 atoms): 90 to 1,850 s each on 4 vCPUs (AMD EPYC 9755).", "relaxations with a learned potential, and not DFT (49 atoms): 3 s on one shared H100.", "relaxations with the learned potential PET-MAD, and not DFT (49 atoms): 73 s on 16 vCPUs (Intel Xeon).", "r²SCAN+rVV10 single point in our DFT code, 4 runs (108 to 109 atoms): 23 to 94 s each on 16 vCPUs (AMD EPYC, AMD EPYC 9755, Intel Xeon 6975P-C).", "r²SCAN+rVV10 relaxation in our DFT code, 11 runs (109 atoms): 69 to 258 s each on 16 vCPUs (AMD EPYC 9755, Intel Xeon 6975P-C).", "HSE06 single point in our DFT code (108 atoms): 11 s on one H200.", "HSE06 relaxation in our DFT code, 10 runs (109 atoms): 12 to 59 s each on one H100.", "HSE06 search for a lower electronic state in our DFT code, 2 runs (109 atoms): 47 to 57 s each on one H100.", "r²SCAN+rVV10 search for a lower electronic state in our DFT code, 3 runs (109 atoms): 312 to 446 s each on 16 vCPUs (AMD EPYC 9755, Intel Xeon 6975P-C).", "screened hybrid single point in our DFT code (108 atoms): 22 s on one H200.", "screened hybrid single point with a search for a lower electronic state in our DFT code, 2 runs (109 atoms): 36 to 117 s each on one H100.", "rev-vdW-DF2 single point in our DFT code (108 atoms): 31 s on 16 vCPUs (AMD EPYC).", "rev-vdW-DF2 relaxation with a search for a lower electronic state in our DFT code, 2 runs (109 atoms): 71 to 211 s each on 16 vCPUs (AMD EPYC 9755, Intel Xeon 6975P-C).", "r²SCAN+rVV10 spin–orbit single point in our DFT code (108 atoms): 16 s on one H200.", "r²SCAN+rVV10 spin–orbit single point with a search for a lower electronic state in our DFT code, 2 runs (109 atoms): 17 to 31 s each on one H100."]}